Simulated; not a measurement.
{"subject": "Diffusion of one W adatom on Rh(111) with a quarter monolayer of Cl", "series": ["Adatoms on Rh(111) with a quarter monolayer of Cl, in which the adatom changes", "W adatoms on Rh(111), with a quarter monolayer of an adsorbate, in which the adsorbate changes"], "substrate": "The cell has Rh₆₄Cl₄ and one adatom, in 10.69 × 10.69 Å at 60°, and is 23.6 Å high. It was cut from the fcc crystal (a = 3.780 Å in PBEsol), with close-packed rows along x, and its lowest 32 atoms are held. The added element's arrangement is a chosen model, p(2×2) and begun in the fcc hollows, and wasn't compared with others, such as mixed, clustered or misfitted ones. The clean slab was relaxed in each semilocal method, also from one random shake, which found nothing lower by over 0.02 eV. No other reconstruction was tried, whatever the real face does.", "method": {"PBEsol": "Plane-wave PAW in the DFT code, with a cutoff of 420 eV (the middle of a smooth one), 3 × 3 k-points centred on Γ, Gaussian smearing of 0.15 eV extrapolated to zero, and a dipole correction. Spin is collinear, with a free moment. Each site and saddle is converged to 0.03 eV/Å on DFT's own forces, and each saddle's DFT curvature along its path is negative or nearly zero, unless a doubt says otherwise. Forces had an SCF tolerance of 1e-6 eV an atom, which is looser than the default. Each energy had the default, and the program's search for lower electronic states. In a magnetic slab that search keeps the order of the slab's moments.", "r²SCAN+rVV10": "Converged in the same way at its own lattice constant (+0.2%), with a cutoff of 450 eV. Its points began at PBEsol's, and it had no search of its own for other sites or paths.", "RPBE": "Converged in the same way at its own lattice constant (+1.9%), with a cutoff of 420 eV. Its points began at PBEsol's, and it had no search of its own for other sites or paths.", "search": "The learned potential PET-MAD-S v1.6.0, corrected to this case's 40 PBEsol points, proposed the structures. From 9 unlike places it found 2 sites and traced 2 paths between sites. Exchange with the surface's atoms isn't covered. Every energy here is DFT's, but which sites a saddle joins, and the stability of each point in other directions, rest on that corrected potential.", "left_out": "The energies have no zero-point or thermal part, and no spin–orbit coupling. The cell is neutral, and the surface has no defects but those named."}, "known_errors": ["No measurement on a strained, capped, alloyed or partly covered metal was compared. Against 87 measured barriers on flat faces, mostly of metals, r²SCAN+rVV10's median error is 26% (0.08 eV), more often too high than too low, which misses our mark of 20%. Between cases that share an adatom or a substrate and differ by over 0.1 eV, it has the right order in 169 of 186 pairs, with a mean error of 47% of the mean difference. The measurements have errors too, and those of different laboratories sometimes differ severalfold. On the 67 that all three have, the median errors are 25% in r²SCAN+rVV10, 26% in PBEsol and 19% in RPBE.", "Against 26 measured adsorption energies of metal atoms, nearly all on metals, r²SCAN+rVV10's median error is 26% (0.53 eV; always guessing the measured median gives 15%), and it binds too strongly in 21. That misses our mark of 10%.", "A harder search from other starts, begun on another potential, was made for 24 random cases of this sort. It changed none of 31 barriers by over 0.03 eV, and 2 more had a value in only one of the searches. Rearranged structures are only met by chance, and it met one over 0.1 eV below the usual search's lowest in 1 of those cases. In one its lowest site was 1.6 eV (20%) higher.", "In 15 random cases on flat metals, two more layers with a finer k-mesh and more vacuum changed barriers by a mean of 0.01 eV (2% of their mean size) and at most 0.03 eV, and adsorption energies by a mean of 0.04 eV (1% or less of their mean size) and at most 0.14 eV. In 1 case the larger cell gave no barrier. In one more the two cells' lowest sites were unlike structures, 2.8 eV apart.", "In 11 random cases on flat metals, a wider cell changed barriers by a mean of 0.01 eV (3% of their mean size) and at most 0.07 eV, and adsorption energies by a mean of 0.04 eV (1% of their mean size) and at most 0.11 eV. In one more the two cells' lowest sites were unlike structures, 1.1 eV apart."], "meanings": "An adsorption energy is from the clean slab and the free atom, and is negative where the atom binds. A barrier for hopping is the highest saddle on the lowest route that was found from the adatom's lowest site to a copy of it, less that site's energy. A structure counts as rearranged, and not as a site, if an atom of the slab has left its place, or if the adatom lies over 2 Å below where it would touch the slab from above (by covalent radii). The capping Cl isn't counted in that height, so a site may lie between the caps or under them. At a site the Cl may have moved to the next hollow, but not off the slab.", "doubts": ["Some of these results are doubtful; see the notes after them."], "energies_eV": {"adsorption energy": {"PBEsol": -6.218, "r²SCAN+rVV10": -5.415, "RPBE": -5.055}, "adsorption energy in the rearranged structure": {"PBEsol": -8.188}}, "not_found": ["PBEsol has no barrier for hopping in the easiest direction, as the paths that were tried lead down into a rearranged structure."], "agreement_between_methods": ["The adsorption energy spans 1.163 eV among these 3 methods, or 21% of their mean size.", "They agree on the sign of each energy that more than one of them gives."], "sites_and_saddles_in_PBEsol": {"lowest site": {"nearest_neighbours_A": "3 Rh at 2.28", "height_over_the_clean_slab's_outermost_atom_A": -0.17, "most_displaced_atom_of_the_slab": "Cl, by 1.02 Å, with its neighbours 2 Rh at 2.38 Å", "adatom's_Bader_charge_e": 0.75, "adatom's_Hirshfeld_moment_muB": 0.0, "change_in_the_work_function_eV": -0.37, "atoms_around_the_adatom_A": "W 0.00 0.00 0.00; Rh -1.40 0.81 -1.61; Rh 1.40 0.81 -1.61; Rh 0.00 -1.62 -1.61; Rh -2.68 -1.55 -1.66; Rh 2.68 -1.55 -1.66; Rh 0.00 3.10 -1.66; Rh 0.00 0.00 -3.83; Cl 3.54 2.04 0.34; Cl -3.54 2.04 0.34; Cl 0.00 -4.09 0.34"}, "other site 1": {"energy_over_the_lowest_site_eV": 5.202, "place": "an fcc hollow (above no atom of the second layer)", "nearest_neighbours_A": "1 Cl at 2.29", "height_over_the_clean_slab's_outermost_atom_A": 2.56, "most_displaced_atom_of_the_slab": "Cl, by 0.28 Å", "adatom's_Bader_charge_e": 0.49, "adatom's_Hirshfeld_moment_muB": 4.84, "cell's_moment_muB": 4.8, "change_in_the_work_function_eV": -0.97, "atoms_around_the_adatom_A": "W 0.00 0.00 0.00; Cl -0.07 0.03 -2.29; Rh 1.26 -0.74 -4.38; Rh -0.08 1.59 -4.38; Rh -1.43 -0.74 -4.38; Rh 2.58 1.58 -4.42; Rh -0.08 -3.03 -4.42"}, "rearranged structure": {"energy_over_the_lowest_site_eV": -1.97, "nearest_neighbours_A": "1 Cl at 2.26, 2 Rh at 2.32, 1 Rh at 2.33", "height_over_the_clean_slab's_outermost_atom_A": -0.13, "most_displaced_atom_of_the_slab": "Cl, by 2.64 Å, with its neighbours 1 W at 2.26 Å", "adatom's_Bader_charge_e": 1.16, "adatom's_Hirshfeld_moment_muB": 0.0, "change_in_the_work_function_eV": 0.2, "atoms_around_the_adatom_A": "W 0.00 0.00 0.00; Cl 0.01 0.02 2.26; Rh 1.42 0.83 -1.63; Rh -0.01 -1.64 -1.64; Rh -1.44 0.84 -1.62; Rh 2.66 -1.54 -1.71; Rh -2.66 -1.54 -1.70; Rh -0.03 3.11 -1.65; Rh -0.01 0.02 -3.85; Cl 1.36 3.94 0.15"}}, "clean_surface": {"work_function_eV": {"PBEsol": 4.95, "r²SCAN+rVV10": 5.15, "RPBE": 5.0}, "largest_Hirshfeld_moment_of_an_atom_muB": {"PBEsol": 0.0, "r²SCAN+rVV10": 0.67, "RPBE": 0.0}}, "free_atom": {"moment_muB": {"PBEsol": 6.0, "r²SCAN+rVV10": 6.0, "RPBE": 6.0}, "note": "Each is that method's lowest state, while the real atom has 4 unpaired electrons (by ASE's table)."}, "notes_on_the_results": {"doubts": ["The search met a structure in which the atom has gone beneath the surface, or displaced or reacted with its atoms, and which is 1.97 eV lower in PBEsol. So any barriers are those of a metastable adatom, and the barrier to that structure, which wasn't calculated, may be lower.", "The clean slab is magnetic in r²SCAN+rVV10 (up to 0.67 μB on an atom), but not in PBEsol and RPBE. That magnetism may be an error of the functional, which its values then carry."]}, "run_times": ["r²SCAN+rVV10 relaxation of a bulk metal in the DFT code (1 atoms): 9 s on 8 vCPUs (AMD EPYC).", "r²SCAN+rVV10 relaxation of a clean slab (68 atoms): 1,334 s on 16 vCPUs (AMD EPYC).", "PBEsol relaxation of a bulk metal in the DFT code (1 atoms): 8 s on 8 vCPUs (AMD EPYC).", "PBEsol relaxation of a clean slab, 2 runs (68 atoms): 76 to 414 s each on 16 vCPUs (AMD EPYC).", "search for sites and paths on the learned potential PET-MAD-S v1.6.0 (69 atoms): 216 s on 8 vCPUs (AMD EPYC).", "PBEsol single points that steer the search in the DFT code, 4 runs (69 atoms): 12 to 20 s each on one H100.", "search for sites and paths on the learned potential PET-MAD-S v1.6.0, corrected to the DFT points so far, 5 runs (69 atoms): 133 to 992 s each on 8 vCPUs (AMD EPYC, Intel Xeon).", "PBEsol points that settle a minimum, and its search for lower states, in the DFT code, 4 runs (69 atoms): 37 to 90 s each on one H100.", "PBEsol points that settle a saddle, and its search for lower states, in the DFT code, 3 runs (69 atoms): 53 to 115 s each on one H100.", "PBEsol single point of a clean slab, with the search for lower states, in the DFT code (68 atoms): 377 s on 16 vCPUs (AMD EPYC).", "PBEsol states of a free atom in the DFT code (1 atoms): 13 s on 8 vCPUs (AMD EPYC).", "r²SCAN+rVV10 single point of a clean slab, with the search for lower states, in the DFT code (68 atoms): 355 s on 16 vCPUs (AMD EPYC).", "r²SCAN+rVV10 states of a free atom in the DFT code (1 atoms): 31 s on 8 vCPUs (AMD EPYC).", "r²SCAN+rVV10 points that settle a minimum, and its search for lower states, in the DFT code (69 atoms): 55 s on one H100.", "RPBE relaxation of a bulk metal in the DFT code (1 atoms): 8 s on 8 vCPUs (AMD EPYC).", "RPBE relaxation of a clean slab, 2 runs (68 atoms): 64 to 715 s each on 16 vCPUs (Intel Xeon).", "RPBE single point of a clean slab, with the search for lower states, in the DFT code (68 atoms): 455 s on 16 vCPUs (Intel Xeon).", "RPBE states of a free atom in the DFT code (1 atoms): 13 s on 8 vCPUs (AMD EPYC).", "RPBE points that settle a minimum, and its search for lower states, in the DFT code (69 atoms): 45 s on one H100."]}